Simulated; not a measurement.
{"formula": "Re6CoPd", "space_group": "P-6m2", "property": "plasma frequency and Fermi velocity", "method": {"name": "r²SCAN", "program": "The DFT code and BoltzTraP2 26.3.1", "known_error": "In our tests on 28 metals, its plasma frequencies missed the measured ones by 13% in the median and were mostly too high, most of all in the magnets Fe and FeSn, at 1.7 and 2.6 times the measured."}, "notes": ["BoltzTraP2 interpolated the bands from 2508 irreducible k-points. The sums over the Fermi surface are at 300 K, without spin–orbit coupling. The plasma frequency is Drude's, unscreened. All electrons are taken to have one mean free path λ, which isn't calculated. Correlations that make electrons heavier are left out.", "These are the figures of the magnetic order that is given, and can change much with that order.", "The remaining notes are on the crystal's structure and ground state.", "r²SCAN puts the magnetic metals Cr, Fe and Co too low in energy beside many of their compounds, so one that has been made can seem unstable, most of all where that element is among its competing phases."], "caution": "The crystal's structure or ground state is in some doubt; see the notes after the results.", "structure": {"cell": {"a": 5.45, "c": 4.367}, "sites": [["Re", "3j", 0.505, 0.495, 0], ["Re", "3k", 0.8316, 0.1684, 0.5], ["Co", "1a", 0, 0, 0], ["Pd", "1d", "1/3", "2/3", 0.5]], "relaxed_in": "r²SCAN", "starting_structure": "a calculated one from the Open Quantum Materials Database"}, "values": {"plasma_frequency_eV": 4.64, "rms_fermi_velocity_1e5_m_per_s": 4.72, "resistivity_times_mean_free_path_1e-16_ohm_m2": 12.3, "lowest_plasma_frequency_eV": 4.38, "highest_plasma_frequency_eV": 5.13, "resistivity_times_mean_free_path_along_best_axis_1e-16_ohm_m2": 10.0, "resistivity_times_mean_free_path_along_worst_axis_1e-16_ohm_m2": 13.8, "spin_polarisation_of_current_percent": 0}, "ground_state": {"method": "r²SCAN", "program": "dft", "energy_above_hull_meV_per_atom": 18, "magnetic_order": "ferromagnetic", "kind_of_order_is_decided_in_this_method": false}, "notes_on_the_results": {"notes": ["The plasma frequency is 4.38 eV in the ab plane and 5.13 along c, with a root mean square of 4.64.", "The resistivity times λ is 13.8 × 10⁻¹⁶ Ω m² in the ab plane and 10.0 along c, with a harmonic mean of 12.3.", "The mean plasma frequency is 3.28 eV for the majority spin and 3.28 eV for the minority spin, which add in squares. In these sums the two spins have 0.20 and 0.32 states per eV and atom, with root-mean-square velocities of 5.41 and 4.25 × 10⁵ m/s. With one relaxation time, the current's spin polarisation is 0%.", "The remaining notes are on the crystal's structure and ground state.", "The magnetic order is undecided, since the lowest states are too close to rank with confidence. DFT often gives a metal weak moments that the real one lacks, so this one's may not be real."]}, "run_times": {"this_property": ["r²SCAN single point with band energies, 13 runs (8 atoms, 891 k-points, spin-polarised): from 19 s (bands at 72 k-points) to 3.0 min (bands at 320 k-points) on 16 vCPUs (Intel Xeon), summing to 14 min.", "BoltzTraP2, band interpolation and Boltzmann transport, 5 runs (8 atoms, 20 bands): from 13 s (72 irreducible k-points) to 59 s (2,508 irreducible k-points) on 4 vCPUs (AMD EPYC), summing to 2.4 min.", "Together these used 3.8 vCPU-hours."]}}